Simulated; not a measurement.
{"formula": "MgHfIr4Zn2", "space_group": "P4/mmm", "property": "electric field gradients and quadrupole couplings", "method": {"name": "r²SCAN", "program": "dft", "known_error": "These runs use's own PAW data, which differ from the ground state's."}, "notes": ["The gradients are for atoms at rest. Vzz is the tensor's principal value of largest size. A coupling is the size of eQVzz/h, for the isotope's tabulated quadrupole moment Q (Stone, IAEA, INDC(NDS)-0833, 2021). A site's number counts its element's sites in the structure's order.", "Spin–orbit coupling is left out, which can move the gradients at and beside Hf and Ir. In our tests it moved some heavy elements' by next to nothing, and Bi's in Bi₂Se₃ by over half."], "caution": "Some of these results are doubtful; see the notes after them.", "values": {"sites": {"Mg": {"Vzz_1e21_V_per_m2": 0.17, "asymmetry": 0.0, "isotope": "25Mg", "quadrupole_coupling_size_MHz": 0.817, "highest_NQR_line_MHz": 0.245}, "Hf": {"Vzz_1e21_V_per_m2": -1.01, "asymmetry": 0.0, "isotope": "177Hf", "quadrupole_coupling_size_MHz": 82.0, "highest_NQR_line_MHz": 17.6}, "Ir": {"Vzz_1e21_V_per_m2": -1.57, "asymmetry": 0.27, "Vzz_axis": "at right angles to c", "isotope": "191Ir", "quadrupole_coupling_size_MHz": 31.0, "highest_NQR_line_MHz": 15.7}, "Zn1": {"Vzz_1e21_V_per_m2": -0.16, "asymmetry": 0.0, "isotope": "67Zn", "quadrupole_coupling_size_MHz": 0.483, "highest_NQR_line_MHz": 0.145}, "Zn2": {"Vzz_1e21_V_per_m2": 0.38, "asymmetry": 0.0, "isotope": "67Zn", "quadrupole_coupling_size_MHz": 1.12, "highest_NQR_line_MHz": 0.335}}}, "structure": {"cell": {"a": 4.368, "c": 6.175}, "sites": [["Mg", "1a", 0, 0, 0], ["Hf", "1d", 0.5, 0.5, 0.5], ["Ir", "4i", 0, 0.5, 0.2429], ["Zn", "1b", 0, 0, 0.5], ["Zn", "1c", 0.5, 0.5, 0]], "relaxed_in": "r²SCAN", "starting_structure": "a calculated one from the Open Quantum Materials Database"}, "ground_state": {"method": "r²SCAN", "program": "dft", "energy_above_hull_meV_per_atom": 54, "magnetic_order": "none"}, "notes_on_the_results": {"notes": ["At Ir, a coarser mesh of k-points changes the gradient by 13%.", "By Löwdin's projections in the DFT code, Ir's d orbitals hold 8.34 electrons, and dxy + dx²−y² − (dxz + dyz)/2 − dz² is −0.09, with z along the axis of Vzz. These counts move charge from anions to cations, so they compare only between sites with like neighbours, and to about 0.03 electron. A positive imbalance makes Vzz more positive, but uneven p orbitals, which aren't counted, often outweigh it.", "The gradient at Ir is less sure than the known error says.", "At Mg, Hf, Zn1 and Zn2, a coarser mesh of k-points may change the gradient by up to a quarter, or by 0.04 × 10²¹ V/m² where it is small."]}, "run_times": {"this_property": ["r²SCAN single point with electric field gradients (8 atoms, 3,380 k-points): 50 s on 4 vCPUs (Intel Xeon).", "r²SCAN single point with electric field gradients on a coarser k-mesh as a check (8 atoms, 1,694 k-points): 52 s on 4 vCPUs (Intel Xeon).", "r²SCAN single point (8 atoms, 720 k-points): 12 s on 4 vCPUs (AMD EPYC).", "Together these used 7.6 vCPU-minutes."]}}